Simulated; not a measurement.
{"subject": "Segregation of Cl in place of Ni to the coincidence interface of Si-terminated NiSi2(111) with N-terminated TiN(111)", "series": ["Guests in place of Ni at the coincidence interface of Si-terminated NiSi2(111) with N-terminated TiN(111), in which the guest changes", "Cl in place of Ni at the interfaces of NiSi2 (fluorite), in which the other material or the faces that meet changes"], "method": "Plane-wave PAW r²SCAN, at a cutoff of 510 eV, with no spin–orbit coupling, zero-point energy or entropy. The periodic cell has 192 sites and one guest for every 0.88 nm² of the interface, 10.1 Å from its images. Its size is fixed, and its second interface, whose atoms are held, is 16.2 Å away across the NiSi2. The learned potential PET-MAD proposed forms at the interface from 47 starts. r²SCAN relaxed 7 of those forms, mostly the likeliest to be lowest. The perfect crystal, in a cell of 96 sites, was searched likewise. Throughout, the perfect crystal included, the guest replaces one Ni atom. It may prefer another sort of site, which isn't compared here. A guest beside a vacancy wasn't tried, and a large one may lie lower there. Nor was it tried on the sites of the TiN or inside that, where it may lie lower. Relaxations ran to 0.015 eV/Å, looser than the program's default, on 4 k-points with a Gaussian smearing of 0.25 eV. Each energy is a single point on 27 k-points, at a smearing of 0.15 eV, with a search for lower electronic states, extrapolated to no smearing. In those the program solves a few k-points and interpolates to the rest, which isn't its default, and the search's trials take a coarser mesh. The other cells' meshes are about as dense. The other methods are such single points on r²SCAN's lowest structures, scaled to their own volume of NiSi2: PBEsol (480 eV, lengths × 1.0007) and RPBE (480 eV, lengths × 1.0174). Neighbours are an element's atoms up to 1.25 times as far as its nearest. A Bader charge is left out where the program warned that the basins are ill-defined. A segregation energy is a form's energy less that of the guest's lowest form in the perfect crystal, so a negative one means that the interface binds it. Whether the guest would dissolve or precipitate isn't tested.", "known_errors": "In our tests on 6 cases at interfaces, twice the area moved the lowest segregation energy by 0.04 eV on average (8% of the mean size, and at most 0.11 eV), and the change in the work of separation by 0.07 eV on average (8% of the mean size, and at most 0.18 eV). Harder searches on other potentials found a form over 0.05 eV lower, in the bulk or at the interface, in none of 20 random cases, and on the faces in 4 of 20. None of those tests had a compound wire or SiO2. ", "lab_check": "Too few measurements could be compared to pass or fail our segregation energies at interfaces. Against the only one, a loosely measured enthalpy at Al's interface with Al₂O₃, r²SCAN bound the guest too weakly, by 57% of the measured size.", "clean_interface": {"method": "r²SCAN", "surface_cells_of_wire_and_partner": [7, 12], "angle_between_their_shortest_lattice_vectors_deg": 10.9, "wire_strain_percent": 0, "partner_principal_strains_percent": [-2.8, -2.8], "wire_thickness_A": 16.2, "partner_thickness_A": 8.8, "wire_atoms_in_a_full_layer": 21, "wire_atoms_added_at_the_interface": 3, "wires_outer_layers": [{"atoms": 24, "spacing_from_the_partners_first_layer_A": 2.59}], "pairs_across_the_interface": {"Ni-N": {"shortest_A": 3.07}, "Ni-Ti": {"shortest_A": 3.98}, "Si-N": {"shortest_A": 1.75, "within_2.18_A": {"pairs_per_nm2": 18.2, "mean_A": 1.8}}, "Si-Ti": {"shortest_A": 2.71, "within_3.25_A": {"pairs_per_nm2": 17.1, "mean_A": 2.85}}}, "a_layer_of_the_wire": "It has 3 planes, over which its values are means. The outermost plane is 1.34 Å from the partner's first layer.", "work_of_separation_J_m2": 2.69, "parted_face": "The faces keep the interface's own arrangement or number of atoms, so they aren't both perfect.", "work_of_adhesion_against_a_perfect_face_J_m2": 2.26, "work_of_parting_one_layer_within_the_wire_J_m2": 2.46, "doubts": ["Some of these results are doubtful; see the notes after them."], "found_by": "learned potentials' searches over translations and the number of the wire's formula units, with the lowest forms relaxed in r²SCAN. The orientation and termination were chosen, and the interface was kept sharp.", "antisites": "The clean interface already has Si on a site of the crystal's Ni (1.7 Å from the plane) and Ni on a site of the crystal's Si (4.1 Å from the plane). Sites here are named by their atoms in the clean cell. So a guest or vacancy in such an atom's place is really on the other sublattice, and its binding includes that antisite's removal, while the other element in its place restores the crystal's order.", "notes_on_the_results": {"doubts": ["At this strain the bare N-terminated face is metastable. "]}}, "in_the_perfect_crystal": [{"form": "in place of Ni", "r²SCAN": {"site_without_the_guest": {"neighbours": "8 Si at a mean 2.33 Å", "Voronoi_volume_A3": 11.0}, "guest_off_that_site_A": 1.21, "guest_to_neighbours_A": {"Si": [2.15, 2.15, 2.44, 2.44]}, "guest_Voronoi_volume_A3": 15.1, "largest_move_of_the_host_A": 0.54, "guest_Bader_charge_e": -1.11}}], "at_the_interface": [{"form": "in place of Ni, 1.9 Å from the plane (the roomiest site)", "such_places_per_nm2": 1.14, "r²SCAN": {"site_without_the_guest": {"neighbours": "6 Si at a mean 2.31 Å", "Voronoi_volume_A3": 13.5}, "guest_off_that_site_A": 0.85, "guest_to_neighbours_A": {"Si": [2.33, 2.36], "N": [2.92, 3.13, 3.4]}, "guest_Voronoi_volume_A3": 19.4, "largest_move_of_the_host_A": 1.53, "guest_Bader_charge_e": -0.79, "segregation_energy_eV": -3.86}}, {"form": "in place of Ni, 1.2 Å from the plane", "such_places_per_nm2": 1.14, "r²SCAN": {"site_without_the_guest": {"neighbours": "7 Si at a mean 2.32 Å", "Voronoi_volume_A3": 12.1}, "guest_off_that_site_A": 1.14, "guest_to_neighbours_A": {"Si": [2.21, 2.39], "N": [2.6, 2.7, 2.9], "Ti": [2.98]}, "guest_Voronoi_volume_A3": 16.9, "largest_move_of_the_host_A": 1.14, "guest_Bader_charge_e": -0.8, "segregation_energy_eV": -3.46}}, {"form": "in place of Ni, 1.7 Å from the plane", "such_places_per_nm2": 1.14, "r²SCAN": {"site_without_the_guest": {"neighbours": "6 Si at a mean 2.32 Å, 1 Ni at a mean 2.53 Å and 3 N at a mean 3.40 Å", "Voronoi_volume_A3": 12.7}, "guest_off_that_site_A": 0.91, "guest_to_neighbours_A": {"Si": [2.19, 2.28, 2.47], "N": [2.77, 2.93, 2.97]}, "guest_Voronoi_volume_A3": 16.9, "largest_move_of_the_host_A": 0.59, "guest_Bader_charge_e": -0.91, "segregation_energy_eV": -3.35}}, {"form": "off its site, 1.7 Å from the plane, with one Ni site (the tightest) left empty 1.9 Å away", "such_places_per_nm2": 1.14, "r²SCAN": {"site_without_the_guest": {"neighbours": "7 Si at a mean 2.29 Å", "Voronoi_volume_A3": 11.4}, "guest_off_that_site_A": 1.89, "guest_to_neighbours_A": {"Si": [2.22], "Ni": [2.26], "N": [2.87, 2.99, 3.15]}, "guest_Voronoi_volume_A3": 17.7, "largest_move_of_the_host_A": 1.79, "guest_Bader_charge_e": -0.72, "segregation_energy_eV": -3.25}}, {"form": "in place of Ni, 1.9 Å from the plane", "such_places_per_nm2": 1.14, "r²SCAN": {"site_without_the_guest": {"neighbours": "7 Si at a mean 2.35 Å and 1 Ni at a mean 2.51 Å", "Voronoi_volume_A3": 11.7}, "guest_off_that_site_A": 1.05, "guest_to_neighbours_A": {"Si": [2.21, 2.34, 2.52], "N": [2.91, 3.11, 3.12]}, "guest_Voronoi_volume_A3": 16.7, "largest_move_of_the_host_A": 0.73, "segregation_energy_eV": -2.95}}, {"form": "off its site, 1.5 Å from the plane, with one Ni site left empty 2.5 Å away", "such_places_per_nm2": 1.14, "r²SCAN": {"site_without_the_guest": {"neighbours": "7 Si at a mean 2.34 Å", "Voronoi_volume_A3": 12.5}, "guest_off_that_site_A": 2.47, "guest_to_neighbours_A": {"Si": [2.17, 2.39, 2.7], "Ni": [2.18], "N": [2.69, 2.87, 2.87]}, "guest_Voronoi_volume_A3": 15.0, "largest_move_of_the_host_A": 0.64, "guest_Bader_charge_e": -0.82, "segregation_energy_eV": -2.76}}], "lowest_form": {"segregation_energy_eV": {"r²SCAN": -3.86, "PBEsol": -3.65, "RPBE": -3.44}, "agreement": "The methods agree on the sign. In r²SCAN, PBEsol and RPBE the interface binds the guest. They span 0.42 eV, or 11% of the largest."}, "cohesion": {"method": "The cell is parted between its two materials by 13 Å of vacuum, with a dipole correction, and relaxed. The change in the work of separation is the guest's energy on the faces less that in its lowest form at the interface (Rice and Wang's measure), so a positive one strengthens it and a negative one embrittles it. This is ideal brittle parting, with no plasticity, and it matters only as far as the guest gathers there. r²SCAN relaxed 4 of the potential's forms on the faces. The two materials stay joined at the cell's second interface.", "lab_check": "This sort missed its lab check, of the sign of a guest's effect on adhesion. With the guest in the lowest form that counted on either face, r²SCAN (in some cases r²SCAN+rVV10) had the right sign in 12 of 13 cases where it lowers a measured adhesion, and in 6 of 11 where it raises one (3 of 11 before we found values on oxides' faces unsound, and stopped counting them). With the guest kept on the wire's face those were 9 of 13 and 9 of 11. Most of the measurements are loose, and a bare face can be far more reactive than a real one.", "doubts": ["Some of these results are doubtful; see the notes after them."], "with_the_guest_on_the_face_of_the_wire": {"form": "1.1 Å beyond the outermost plane of the face of NiSi2, with one Ni site left empty 2.4 Å away", "r²SCAN": {"site_without_the_guest": {"neighbours": "5 Si at a mean 2.30 Å and 2 Ni at a mean 2.54 Å"}, "guest_off_that_site_A": 2.35, "guest_to_neighbours_A": {"Si": [2.11]}, "largest_move_of_the_host_A": 0.59, "guest_Bader_charge_e": -0.77, "change_in_work_function_eV": 0.42, "segregation_energy_eV": -6.6}, "change_in_work_of_separation_eV_per_guest": {"r²SCAN": -2.74, "PBEsol": -2.16, "RPBE": -2.46}, "at_this_coverage": {"r²SCAN": {"J_m2": -0.5, "percent_of_the_clean_work": -18.6}}, "agreement": "The methods agree on the sign. In r²SCAN, PBEsol and RPBE it lowers the work of this parting, which may not be the easiest. They span 0.58 eV, or 21% of the largest."}, "with_the_guest_on_the_face_of_the_other_material": "No form there counted, so there's no value, though that parting may be the easier one.", "notes_on_the_results": {"doubts": ["Relaxed again without the guest, the host of the form on the NiSi2 ends in another form, 1.05 eV below the clean parted cell in r²SCAN. The guest's energies there count from that host. If it takes that form only once the guest has gone, they're too high by as much.", "The clean NiSi2 parts more easily within itself, so this isn't where the joint would break, and its own atoms may also gain by staying on the other face.", "So its faces are metastable, and the value of a guest that disturbs them is unsure by up to about 1.1 eV."]}}, "structure": {"about": "The lowest form at the interface, relaxed in r²SCAN, in Å, from the guest outwards. The interface is normal to z.", "cell": [[9.52, 3.298, 0.0], [-7.616, 6.596, 0.0], [-0.016, -0.353, 24.929]], "atoms": "Cl 0.00 0.00 0.00; Si -1.33 1.56 -1.11; Si 0.80 -1.81 -1.28; N 1.24 -0.52 2.59; Si 0.98 0.59 -2.79; Si 0.54 2.88 0.80; Si -2.66 -0.89 1.30; N -1.81 -0.01 2.55; Si -1.55 -2.79 0.13; Si 2.39 -1.54 1.64; Si 2.65 1.45 -1.33; Ni -3.25 0.60 -0.48; N 0.25 2.36 2.44; Ti -0.16 0.64 3.50; Si -3.04 -1.67 -1.38; Ni 2.70 -2.59 -0.35; Ni -1.09 -2.84 -2.23; Ni 0.43 -3.79 -0.34; Ni -1.13 3.64 -0.44; Ni -1.02 1.55 -3.42; N -0.71 -2.74 2.72; Ni 0.92 -1.58 -3.49; Si -2.99 0.51 -2.73; Si 0.45 -3.68 1.78; Si -3.06 2.77 0.64; Ni 2.42 3.52 -0.39; Si -1.04 -0.65 -4.23; N 3.13 1.83 2.54; Ti 0.76 -2.01 3.89; N 1.96 -3.08 2.58; Ti -2.02 -1.60 3.83; N 3.86 -0.83 2.48; N -2.81 2.85 2.42; Ni 4.62 0.47 -0.52; Si 4.31 0.74 1.65; Ti 2.67 0.19 3.88; Si 2.82 -2.72 -2.67; Si -1.08 3.79 -2.71; N -3.70 -1.98 2.47; Ti -3.05 1.23 3.61; Ni 2.85 1.63 -3.69; Ni -2.99 -1.64 -3.61; Si -5.00 -0.63 -0.13; Si 0.72 4.84 -1.26; Si 4.64 -1.73 -1.08; Ti 1.68 2.88 3.83; Ti -1.15 3.38 3.63; N -0.49 -0.92 4.99; Si 0.87 2.67 -4.30; Si 2.81 -0.59 -4.31; N 1.39 1.26 4.99; N -1.42 1.76 4.89; Si 4.67 0.49 -2.80; N -4.76 0.67 2.67; Si -5.17 1.79 -1.04; Si 0.76 -3.81 -4.13; N 2.41 -1.51 5.03; Si -2.94 2.70 -4.21; Ti -1.20 -4.32 3.81; Ti 3.70 -2.65 3.77; N -3.30 -0.41 5.02; Ni 0.84 4.81 -3.56; Si -1.03 1.57 -5.76; Si 0.86 -1.68 -5.79; Ni 4.71 -1.69 -3.53; Ni -4.89 1.67 -3.43; N 0.45 -3.72 5.07; Ti 1.10 -0.38 6.22; Ti -4.88 -0.93 3.93; N 0.44 3.96 5.01; Si -6.18 0.15 1.76; Ti -1.75 0.15 6.19; N -2.41 -3.20 5.03; Si -4.84 -0.51 -4.29; N 4.29 0.68 5.05; Si 6.50 -1.16 0.84; Ti 0.18 2.34 6.25; Ni -1.02 -0.58 -6.61; Si 2.78 1.61 -5.92; Ti 5.55 -0.46 3.81; Si -2.94 -1.68 -5.85; Ti -0.81 -2.63 6.25; N -4.22 2.33 5.01; Ni 0.84 2.70 -6.62; Ni 2.77 -0.62 -6.63; Ti 3.03 1.81 6.29; Ti -5.82 1.83 3.95; Si -6.78 0.46 -2.70; Ti 2.09 -3.16 6.27; N 6.76 -1.47 2.56; Ti -2.70 2.87 6.24; Si 0.87 0.50 -7.37; Ti 3.98 -0.95 6.27; N -0.13 0.73 7.48; N 5.24 -2.09 4.99; Ti -3.68 -2.09 6.29; Ni -2.94 2.68 -6.54; Si 0.85 4.91 -5.82; Si 4.69 -1.69 -5.81; Ni 0.84 -3.86 -6.57; Si -4.89 1.64 -5.75; N 0.79 -2.05 7.41; Ti -4.57 0.68 6.28; N -7.32 1.29 2.58; Si 6.64 -0.56 -4.20; N -2.07 -1.48 7.47; Si -2.95 0.50 -7.34; Si -1.06 -2.79 -7.35; N 2.71 0.13 7.48; N -6.20 0.15 5.07; N -2.98 1.24 7.52; Ni -4.84 -0.55 -6.59; N 1.73 2.90 7.53; Si 2.78 -2.82 -7.34; Si -1.06 3.81 -7.35; N -1.11 3.42 7.56; Ti -0.38 -0.91 8.63; N -1.17 -4.26 7.51; Si 4.67 0.54 -7.34; N 3.69 -2.66 7.50; Ti 1.53 1.24 8.79; Si -1.04 -0.60 -8.93; N -4.91 -0.96 7.53; Ti -1.37 1.75 8.81; Ti 2.36 -1.63 8.64; Ni 6.57 -0.59 -6.60; Ti -3.27 -0.38 8.76; N 5.54 -0.44 7.54; Si 0.86 2.71 -8.93; Si 2.75 -0.62 -8.94; Ti 6.80 -1.54 6.27; Ti 0.38 -3.63 8.65; Ti -2.43 -3.07 8.78; N -5.88 1.78 7.49; Si -2.95 2.67 -8.89; Ti 0.49 4.06 8.84; Ni 0.89 0.52 -9.69; Si 0.84 -3.88 -8.91; Ti 4.29 0.62 8.78; Ti -7.46 1.22 6.29; N 1.23 -0.46 9.81; Si -6.76 0.53 -7.33; Ti -4.33 2.25 8.78; N -1.61 0.05 9.95; Ni -2.97 0.46 -9.64; Ni -1.10 -2.79 -9.68; Si -4.86 -0.58 -8.89; N -0.81 -2.48 9.81; N 0.25 2.34 9.88; Ti 5.17 -2.09 8.84; Ni 2.77 -2.86 -9.67; Ni -1.07 3.80 -9.69; N 1.97 -3.25 9.82; Si -1.07 1.55 -10.38; Si 0.85 -1.71 -10.40; N -2.73 2.79 9.88; N 3.13 1.80 10.04; Ni 4.64 0.54 -9.63; N 3.83 -1.03 9.98; Ti -6.24 0.17 8.77; N -3.71 -1.97 10.03; Si 2.76 1.64 -10.52; N -4.63 0.58 10.03; Si 6.54 -0.59 -8.92; Si -3.00 -1.71 -10.53; Si -1.11 -1.25 11.12; Si 2.44 -0.80 11.12; Si 4.62 -1.66 -10.39; Si 0.89 4.90 -10.39; Si -4.84 1.56 -10.53; Ni -6.74 0.51 -9.63; Si 0.66 2.31 11.56; Si 1.08 -4.13 11.13; Si -4.90 -0.96 10.92; N 6.77 -1.43 9.88; Si 0.79 0.48 -12.06; Si -2.94 2.46 11.56; Si -2.99 0.40 -11.99; Si -1.05 -2.85 -12.08; Ni 2.70 1.30 12.10; Ni -1.18 1.20 12.36; Ni 0.82 -2.07 12.32; N -7.44 1.39 9.98; Si -1.07 3.78 -12.01; Ni -3.06 -2.11 12.10; Si 2.76 -2.78 -12.07; Si 4.57 0.54 -11.99; Ni -4.83 1.20 12.10; Ni 0.89 4.47 12.34; Ni 4.64 -1.98 12.34; Si 6.61 -1.08 11.56; Si -6.71 0.51 -11.98"}, "run_times": ["relaxations with the learned potential PET-MAD, which propose the guest's sites, 3 runs (96 to 192 atoms): 83 to 824 s each on 16 vCPUs (AMD EPYC, Intel Xeon).", "r²SCAN relaxation, 18 runs (96 to 192 atoms): 94 to 3,136 s each on 8 vCPUs (AMD EPYC, AMD EPYC 9755, Intel Xeon).", "r²SCAN single point, with a search for lower electronic states, in the DFT code, 2 runs (96 atoms): 442 to 1,111 s each on 8 vCPUs (AMD EPYC, Intel Xeon).", "PBEsol stresses of the perfect crystal, for its lattice, in the DFT code (3 atoms): 6 s on 16 vCPUs (AMD EPYC).", "PBEsol single point, with a search for lower electronic states, in the DFT code, 2 runs (96 atoms): 231 to 351 s each on 8 vCPUs (AMD EPYC, Intel Xeon).", "RPBE stresses of the perfect crystal, for its lattice, in the DFT code (3 atoms): 6 s on 16 vCPUs (AMD EPYC).", "RPBE single point, with a search for lower electronic states, in the DFT code, 2 runs (96 atoms): 277 to 1,039 s each on 8 vCPUs (AMD EPYC, Intel Xeon).", "r²SCAN single point, with a search for lower electronic states, in the DFT code, 5 runs (192 atoms): 48 to 102 s each on one H100.", "r²SCAN single point, with a search for lower electronic states, in the DFT code, 6 runs (192 atoms): 795 to 2,503 s each on 16 vCPUs (AMD EPYC, Intel Xeon, Intel Xeon 6975P-C).", "PBEsol single point, with a search for lower electronic states, in the DFT code (192 atoms): 434 s on 16 vCPUs (AMD EPYC).", "PBEsol single point, with a search for lower electronic states, in the DFT code, 5 runs (192 atoms): 30 to 47 s each on one H100.", "RPBE single point, with a search for lower electronic states, in the DFT code (192 atoms): 631 s on 16 vCPUs (Intel Xeon).", "RPBE single point, with a search for lower electronic states, in the DFT code, 5 runs (192 atoms): 27 to 49 s each on one H100.", "r²SCAN relaxation, 2 runs (192 atoms): 30 to 36 s each on one H100.", "r²SCAN relaxation, 7 runs (192 atoms): 296 to 2,306 s each on 16 vCPUs (AMD EPYC, Intel Xeon)."]}